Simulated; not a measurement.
{"formula": "InW3O9", "space_group": "P6mm", "property": "Bader charges", "method": {"name": "r²SCAN+U (U = 3 eV on W), with Bader's analysis of the density", "program": "our DFT code", "known_error": "In our tests on over 100 crystals, our DFT code's and VASP's mean charges of an element differed by 0.01 e in the median, and by about 0.3 e at most, in perchlorates, where our DFT code's match a calculation with all the electrons."}, "notes": ["A Bader charge is not an oxidation state: in a salt it's usually smaller, and in an alloy it also counts how the atoms share the space.", "Our own script averages the atoms' charges, and gives any maximum of the density on a bond between two like atoms of a non-metal or metalloid to those atoms.", "Electrons between the atoms, as in an electride, count as an atom's unless the density has a maximum there.", "The values leave out spin–orbit coupling.", "The remaining notes are on the crystal's structure and ground state.", "r²SCAN+U can choose the wrong magnetic order, or give one to a crystal that really has none."], "caution": "The crystal's structure or ground state is in some doubt; see the notes after the results.", "values": {"mean_charges_e": {"In": 0.92, "W": 3.18, "O": -1.16}, "mean_basin_volumes_Å3": {"In": 29.4, "W": 8.8, "O": 13.9}}, "structure": {"cell": {"a": 7.409, "c": 3.803}, "sites": [["In", "1a", 0, 0, 0], ["W", "3c", 0.5, 0, 0.231], ["O", "3c", 0.5, 0, 0.7278], ["O", "6e", 0.2106, 0.7894, 0.226]], "relaxed_in": "r²SCAN+U (U = 3 eV on W)", "starting_structure": "a guess, made by putting other elements into another crystal's structure, and relaxing or resizing it with learned potentials"}, "ground_state": {"method": "r²SCAN+U", "program": "our DFT code", "energy_above_hull_meV_per_atom": 49, "magnetic_order": "ferromagnetic", "kind_of_order_is_decided_in_this_method": false}, "notes_on_the_results": {"notes": ["The remaining notes are on the crystal's structure and ground state.", "The magnetic order is undecided, since the lowest states are too close to rank with confidence.", "The ground state's Fermi level lies about 1.3 eV above a gap of about 0.7 eV, with 1 electron between them for every 13 atoms.", "The crystal comes out as a metal with its U, which suits insulators: a U favours moments, and an order of charges or orbitals that would open a gap can be missed."]}, "run_times": {"this_property": ["Our DFT code, r²SCAN+U single point with Bader charges (13 atoms, 637 k-points, spin-polarised): 32 s on 16 vCPUs (AMD EPYC)."]}}